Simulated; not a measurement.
{"formula": "La5AsP4", "space_group": "Immm", "property": "band gap", "method": {"name": "HSE06, without phonons or spin–orbit coupling, but for the values that name the coupling", "program": "dft", "known_error": "In our tests on 27 semiconductors to which it gave under 1 eV, HSE06 missed the measured gap by 0.2 eV on average."}, "notes": ["The change that spin–orbit coupling makes to the gap is from HSE06 made self-consistent with it.", "In our tests on 16 gaps under 4 eV, HSE06 with the coupling was 0.2 eV narrower than measured on average, and it can be 1 eV narrower in an ionic crystal.", "Coordinates of k are in the reciprocal axes of the conventional cell."], "caution": "Some of these results are doubtful; see the notes after them.", "structure": {"cell": {"a": 4.295, "b": 6.077, "c": 21.481}, "sites": [["La", "2a", 0, 0, 0], ["La", "4i", 0, 0, 0.1997], ["La", "4i", 0, 0, 0.3977], ["As", "2d", 0.5, 0, 0.5], ["P", "4j", 0.5, 0, 0.1003], ["P", "4j", 0.5, 0, 0.2992]], "relaxed_in": "r²SCAN+rVV10", "starting_structure": "a calculated one from the Alexandria database"}, "values": {"band_gap_eV": 0.08, "gap_type": "indirect", "valence_top_at": "Γ", "conduction_bottom_at": "zone-boundary point k = (0.5, 0, 0.5)", "least_direct_gap_eV": 0.45, "least_direct_gap_at": "zone-boundary point k = (0, 0, 1)", "band_gap_with_spin_orbit_eV": 0.0}, "ground_state": {"method": "r²SCAN+rVV10", "program": "dft", "energy_above_hull_meV_per_atom": 2, "band_gap_eV": 0.0, "magnetic_order": "none"}, "notes_on_the_results": {"notes": ["With the coupling, the bands touch or nearly do, so any gap is under 0.05 eV.", "The real crystal may still have a narrow gap.", "The remaining notes are on the crystal's structure and ground state.", "The ground state's bands, in r²SCAN+rVV10, touch or overlap only slightly, and that functional can close a real gap."]}, "run_times": {"this_property": ["HSE06 single point with band energies, 6 runs (10 atoms): from 15 s (25 k-points, bands at 4 k-points) to 25 s (64 k-points, bands at 4 k-points) on 16 vCPUs (AMD EPYC), summing to 2.1 min.", "r²SCAN+SOC single point with band energies (10 atoms, 96 k-points, with a search for the band edges over many further k-points): 21 s on 16 vCPUs (AMD EPYC).", "HSE06+SOC single point (10 atoms, 48 k-points): 1.9 min on 16 vCPUs (AMD EPYC).", "r²SCAN single point, 2 runs (10 atoms): 7 s (36 k-points) and 24 s (336 k-points) on 4 vCPUs (AMD EPYC).", "r²SCAN single point with band energies (10 atoms, 160 k-points, bands at 156 k-points): 15 s on 16 vCPUs (AMD EPYC).", "r²SCAN single point with band energies, 2 runs (10 atoms, 160 k-points): 19 s (bands at 4 k-points) and 24 s (bands at 34 k-points) on 4 vCPUs (AMD EPYC).", "Together these used 79 vCPU-minutes."]}}